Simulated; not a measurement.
{"formula": "Mg2InUS6", "space_group": "R3", "property": "magnetic ordering temperature, exchange couplings and magnons", "method": {"name": "r²SCAN fit to collinear orders' energies, with a classical Monte Carlo", "program": "The DFT code and UppASD 6.0.2", "known_error": "Our tests had too few crystals with such spins to give its error."}, "notes": ["These values belong to the calculated collinear order, which may well not be the real one, and another order would have others.", "The couplings are from the energies of collinear orders, with the relaxed crystal held. 10 runs were made, in cells of up to 40 atoms. The k-meshes have 12 to 25 points.", "The Curie–Weiss temperature is much rougher than an ordering temperature, and can have the wrong sign where couplings compete.", "With the same couplings, quantum spins S would have mean-field and Curie–Weiss temperatures (S + 1)/S times as large as these classical ones.", "The remaining notes are on the crystal's structure and ground state.", "A partly filled 5f shell has several states in r²SCAN, and a calculation can end in one that is up to 0.1 eV per atom above the lowest, with another gap and another ranking of the magnetic orders.", "The ground state's moments on uranium are the spins alone, without the orbital moments that spin–orbit coupling brings. The real moments on uranium, and their order, may be quite different, or they may vanish.", "r²SCAN puts the filled 5f levels of uranium too high and the empty ones too low, so the real gap may be much wider than r²SCAN's.", "With spin–orbit coupling a gap in r²SCAN is usually too narrow, so it needn't be nearer the real one than the gap without.", "r²SCAN can choose the wrong magnetic order, or give one to a crystal that really has none."], "caution": "Some of these results are doubtful; see the notes after them.", "structure": {"cell": {"a": 6.532, "c": 17.874}, "sites": [["Mg", "3a", 0, 0, 0], ["Mg", "3a", 0, 0, 0.495], ["In", "3a", 0, 0, 0.1952], ["U", "3a", 0, 0, 0.689], ["S", "9b", 0.0071, 0.694, 0.5945], ["S", "9b", 0.0234, 0.3575, 0.7626]], "relaxed_in": "r²SCAN", "starting_structure": "a calculated one from the Alexandria database"}, "values": {"curie_temperature_K": null}, "ground_state": {"method": "r²SCAN", "program": "dft", "energy_above_hull_meV_per_atom": 66, "magnetic_order": "ferromagnetic", "kind_of_order_is_decided_in_this_method": false}, "notes_on_the_results": {"notes": ["The fit is too poor for any of the figures below to be given as a value. Such a misfit comes from couplings of more than two spins, from orbitals that are filled differently in different orders, or from longer couplings than could be fitted.", "They are fitted to E = −Σ J e·e over pairs of unit vectors, so a positive J favours parallel spins. There are 2 couplings, out to 7.1 Å, which take in those of longer bonds. Of the couplings, 1 is too small to tell from none, and taken as none. The fit misses the energies by 0.06 meV per spin, where those energies span 0.38 meV per spin. The spins are U 1.0 μB, by the orders' net moments. Spin–orbit coupling is left out, and the functional describes the f moments of U badly, so what follows may be far from the truth.", "The chief couplings in meV, each with the first atom's number of such neighbours: U–U +0.07 (6 at 6.53 Å).", "All of one atom's couplings add up to: U +0.43 meV.", "In the model this order is stable against every small turn, so no spiral, canting or other order lies lower.", "In a classical Monte Carlo (UppASD) it orders at 0.81 K, against 1.7 K in mean field. In one direction its order has next to no stiffness, since its layers or chains are hardly coupled or since couplings cancel, and a lone layer or chain of such spins never quite orders. So the Monte Carlo's figure is only an estimate: the temperature at which the order spreads across the finite sample that was simulated, or across one of its layers. Whether and where the real crystal orders would depend on its anisotropy and on quantum fluctuations, which are left out. The Curie–Weiss temperature is +1.7 K for these classical spins.", "Magnons, by UppASD's linear spin-wave theory without anisotropy: their band is 1.3 meV wide, and some spins twist almost freely, at least in one direction, so no stiffness is given for the long waves.", "The remaining notes are on the crystal's structure and ground state.", "The magnetic order is undecided, since the lowest states are too close to rank with confidence.", "The gap depends on the order: in r²SCAN and on the same k-points, another state, with opposed spins and no net moment, has a gap that is 0.18 eV wider."]}, "run_times": {"this_property": ["r²SCAN single point, 8 runs (spin-polarised): from 7 s (20 atoms, 24 k-points) to 39 s (40 atoms, 12 k-points) on 16 vCPUs, summing to 1.9 min.", "r²SCAN single point, 2 runs (20 atoms, 25 k-points, spin-polarised): 9 to 12 s each on 4 vCPUs (AMD EPYC).", "UppASD, classical Heisenberg Monte Carlo temperature scan with the model's ground state and spin waves (1 spin and 3 couplings per cell, supercells of some thousands of spins): 30 s on 16 vCPUs (Intel Xeon).", "Together these used 39 vCPU-minutes."]}}